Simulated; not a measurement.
{"formula": "BaGeO3", "space_group": "P2_12_12_1", "property": "point defect", "of": {"defect": "interstitial Ba"}, "method": {"name": "HSE06 supercell at one k-point, with the atoms held where r²SCAN left them after a search in PBEsol, and corrected for its size", "program": "VASP 6.6.1, with our DFT code for the band gap and the permittivities, and pydefect 0.10.1 for the correction", "known_error": "This sort of defect wasn't checked systematically, but donors' levels deeper than 0.1 eV were 0.3 eV from measured ones on average, and anion vacancies' 0.5 eV."}, "notes": ["Charges from +2 to 0 were calculated, in a supercell of 80 atoms whose images lie 10.9 Å apart. There, at one mean-value k-point, away from Γ, VASP relaxed six defect structures with PBEsol, and then, with r²SCAN, the best at each charge that the defect held. A relaxation stops, often at its first step in the second functional, once it is predicted to gain under 4 meV more in the first or 8 meV in the second, and that gain is counted. One that runs out of steps may have up to 50 meV left. The size correction (after Kumagai and Oba) uses a static permittivity of 10.2 to 11.7 by axis.", "Only its likeliest places were calculated, so a lower one may have been missed. Only the nearest neighbours are listed, so longer bonds may be left out.", "The remaining notes are on the crystal's structure and ground state.", "A real form can lie above another if it is made at high pressure or temperature. DFT can also misrank two forms, as r²SCAN puts rutile above anatase, and hcp Co above bcc.", "The gap in r²SCAN is typically 20 to 30% too narrow, by our tests."], "caution": "Some of these results are doubtful; see the notes after them.", "structure": {"cell": {"a": 4.625, "b": 5.735, "c": 12.875}, "sites": [["Ba", "4a", 0.2237, 0.1828, 0.3606], ["Ge", "4a", 0.1742, 0.8074, 0.5762], ["O", "4a", 0.2099, 0.2865, 0.9492], ["O", "4a", 0.2368, 0.1026, 0.5884], ["O", "4a", 0.2443, 0.6156, 0.6757]], "relaxed_in": "r²SCAN", "starting_structure": "a calculated one from the Materials Project"}, "values": {"host_band_gap_eV": 5.49, "stable_charges": [2, 1, 0], "further_charges_may_be_stable": true, "transition_levels": [{"charges": "+2/+1", "above_valence_band_eV": 4.81, "below_conduction_band_eV": 0.68}, {"charges": "+1/0", "above_valence_band_eV": null, "below_conduction_band_eV": null}]}, "ground_state": {"method": "r²SCAN", "program": "our DFT code", "energy_above_hull_meV_per_atom": 15, "magnetic_order": "none"}, "notes_on_the_results": {"notes": ["VASP then ran HSE06 on two of the defect's structures and on the perfect cell, with the atoms held. Those are the states that were stable in r²SCAN or might become so, and the hybrid hasn't tested any other charge. The valence-band top is the perfect cell's highest level, moved by r²SCAN's step from its k-point to the true top, and the gap of 5.5 eV is HSE06's by our DFT code.", "As the Fermi level rises through the gap, the defect's charge goes from +2 to +1, then 0. (+2/+1) lies 4.81 eV above the valence-band top and 0.68 eV below the conduction-band bottom. (+1/0) isn't settled: at a charge of 0, a further electron may well be held like the one before it, but this method can't show by how much. It isn't known whether the defect can turn negative.", "Counting from the valence-band top, the study from r²SCAN's energies, in the same gap, has (+2/+1) at 4.17 eV; (+1/0) not settled. That study's energy at a charge of +1 isn't plain r²SCAN's, whose self-interaction tends to spread a carrier. The trapped electron's energy is taken from its orbital, as calculated in the same structure without that carrier. Not all of that study's levels are settled.", "At a charge of +2, it has 5 O at 2.41 to 2.75 Å. At a charge of +1, with one unpaired electron and 81% of the atoms' spin on one Ge and two O, it has 6 O at 2.42 to 2.93 Å, and 2 O atoms have moved 0.7 to 0.8 Å off their sites.", "With self-interaction taken out, the study in r²SCAN traps an electron 1.31 eV from the conduction-band bottom, at a charge of +1. Methods can differ by half an eV or more on such a carrier, even on one structure.", "HSE06 often makes so wide a gap too narrow, by a few tenths of an eV or, in the widest, by over 2 eV, so levels may lie further from one edge or both than is given, and one just inside the true gap may be missed.", "The remaining notes are on the crystal's structure and ground state.", "The crystal lies 15 meV per atom above another structure of this formula, one from OQMD in space group C2/c."]}, "run_times": {"this_property": ["Our DFT code, r²SCAN single point (20 atoms, 24 k-points): 19 s on 4 vCPUs (Intel Xeon 6975P-C).", "Our DFT code, HSE06 single point with band energies (20 atoms, 18 k-points, bands at 2 k-points): 2.7 min on 16 vCPUs (Intel Xeon).", "Our DFT code, r²SCAN single point with band energies (20 atoms, 64 k-points, bands at 4 k-points): 25 s on 4 vCPUs (Intel Xeon 6975P-C).", "Our DFT code, r²SCAN DFPT Γ-point phonons, permittivity and Born charges with their ground state (20 atoms, 24 k-points, further k-points of its own for the field's response): 7.3 min on 4 vCPUs (Intel Xeon Platinum 8259CL).", "pydefect, finite-size charge corrections, 15 runs: 2 to 4 s each on 4 vCPUs, summing to 49 s.", "Its runs, timed or not, include those on the perfect crystal, and the semilocal search for the defect's structures."]}}